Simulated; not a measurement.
{"formula": "Sc3Pd4Zn", "space_group": "R-3m", "property": "Bader charges", "method": {"name": "r²SCAN, with Bader's analysis of the density", "program": "our DFT code", "known_error": "In our tests on over 100 crystals, our DFT code's and VASP's mean charges of an element differed by 0.01 e in the median, and by about 0.3 e at most, in perchlorates, where our DFT code's match a calculation with all the electrons."}, "notes": ["Sites are numbered by element in the order of the structure's list, and are given only where an element's atoms differ by 0.05 e or more.", "A Bader charge is not an oxidation state: in a salt it's usually smaller, and in an alloy it also counts how the atoms share the space.", "Our own script averages the atoms' charges, and gives any maximum of the density on a bond between two like atoms of a non-metal or metalloid to those atoms.", "Electrons between the atoms, as in an electride, count as an atom's unless the density has a maximum there."], "values": {"mean_charges_e": {"Sc": 1.62, "Pd": -1.25, "Zn": 0.16}, "charges_of_unlike_sites_e": {"Pd1": -1.16, "Pd2": -1.34}, "mean_basin_volumes_Å3": {"Sc": 10.4, "Pd": 22.3, "Zn": 14.3}}, "structure": {"cell": {"a": 4.57, "c": 22.322}, "sites": [["Sc", "3a", 0, 0, 0], ["Sc", "6c", 0, 0, 0.2443], ["Pd", "6c", 0, 0, 0.1229], ["Pd", "6c", 0, 0, 0.375], ["Zn", "3b", 0, 0, 0.5]], "relaxed_in": "r²SCAN", "starting_structure": "a calculated one from the Alexandria database"}, "ground_state": {"method": "r²SCAN", "program": "our DFT code", "energy_above_hull_meV_per_atom": 21, "magnetic_order": "none"}, "run_times": {"this_property": ["Our DFT code, r²SCAN single point with Bader charges (8 atoms, 864 k-points): 23 s on 4 vCPUs (AMD EPYC)."]}}